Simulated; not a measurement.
{"formula": "Zr3Rh3Zn2", "space_group": "P6_3/mcm", "property": "plasma frequency and Fermi velocity", "method": {"name": "r²SCAN", "program": "The DFT code and BoltzTraP2 26.3.1", "known_error": "In our tests on 28 metals, its plasma frequencies missed the measured ones by 13% in the median and were mostly too high, most of all in the magnets Fe and FeSn, at 1.7 and 2.6 times the measured."}, "notes": ["BoltzTraP2 interpolated the bands from 429 irreducible k-points. The sums over the Fermi surface are at 300 K, without spin–orbit coupling. The plasma frequency is Drude's, unscreened. All electrons are taken to have one mean free path λ, which isn't calculated. Correlations that make electrons heavier are left out."], "structure": {"cell": {"a": 7.755, "c": 5.254}, "sites": [["Zr", "6g", 0.2569, 0, 0.25], ["Rh", "6g", 0.6058, 0, 0.25], ["Zn", "4d", "1/3", "2/3", 0]], "relaxed_in": "r²SCAN", "starting_structure": "a calculated one from the Alexandria database"}, "values": {"plasma_frequency_eV": 3.86, "rms_fermi_velocity_1e5_m_per_s": 3.73, "resistivity_times_mean_free_path_1e-16_ohm_m2": 13.3, "lowest_plasma_frequency_eV": 3.14, "highest_plasma_frequency_eV": 4.99, "resistivity_times_mean_free_path_along_best_axis_1e-16_ohm_m2": 8.22, "resistivity_times_mean_free_path_along_worst_axis_1e-16_ohm_m2": 19.2}, "ground_state": {"method": "r²SCAN", "program": "dft", "energy_above_hull_meV_per_atom": 99, "magnetic_order": "none"}, "notes_on_the_results": {"notes": ["The plasma frequency is 3.14 eV in the ab plane and 4.99 along c, with a root mean square of 3.86. On their own k-mesh, these sums have 0.70 states per eV and atom at the Fermi level.", "The resistivity times λ is 19.2 × 10⁻¹⁶ Ω m² in the ab plane and 8.22 along c, with a harmonic mean of 13.3."]}, "run_times": {"this_property": ["r²SCAN single point with band energies, 7 runs (16 atoms, 200 k-points): from 14 s (bands at 429 k-points) to 42 s (bands at 320 k-points) on 16 vCPUs, summing to 3.1 min.", "BoltzTraP2, band interpolation and Boltzmann transport, 4 runs (16 atoms, 10 bands): from 5 s (35 irreducible k-points) to 6 s (429 irreducible k-points) on 4 vCPUs (AMD EPYC), summing to 21 s.", "Together these used 50 vCPU-minutes."]}}